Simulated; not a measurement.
{"formula": "Zr4RuN2", "space_group": "Cmcm", "property": "plasma frequency and Fermi velocity", "method": {"name": "r²SCAN", "program": "The DFT code and BoltzTraP2 26.3.1", "known_error": "In our tests on 28 metals, its plasma frequencies missed the measured ones by 13% in the median and were mostly too high, most of all in the magnets Fe and FeSn, at 1.7 and 2.6 times the measured."}, "notes": ["BoltzTraP2 interpolated the bands from 486 irreducible k-points. The sums over the Fermi surface are at 300 K, without spin–orbit coupling. The plasma frequency is Drude's, unscreened. All electrons are taken to have one mean free path λ, which isn't calculated. Correlations that make electrons heavier are left out."], "structure": {"cell": {"a": 3.295, "b": 11.168, "c": 11.819}, "sites": [["Zr", "4a", 0, 0, 0], ["Zr", "4c", 0, 0.4277, 0.25], ["Zr", "8f", 0, 0.2681, 0.6083], ["Ru", "4c", 0, 0.1085, 0.25], ["N", "8f", 0, 0.3671, 0.0583]], "relaxed_in": "r²SCAN", "starting_structure": "a calculated one from the Alexandria database"}, "values": {"plasma_frequency_eV": 3.14, "rms_fermi_velocity_1e5_m_per_s": 3.49, "resistivity_times_mean_free_path_1e-16_ohm_m2": 18.7, "lowest_plasma_frequency_eV": 2.72, "highest_plasma_frequency_eV": 3.82, "resistivity_times_mean_free_path_along_best_axis_1e-16_ohm_m2": 13.1, "resistivity_times_mean_free_path_along_worst_axis_1e-16_ohm_m2": 24.6}, "ground_state": {"method": "r²SCAN", "program": "dft", "energy_above_hull_meV_per_atom": 54, "magnetic_order": "none"}, "notes_on_the_results": {"notes": ["The plasma frequency is 3.82 eV along a, 2.75 along b and 2.72 along c, with a root mean square of 3.14. On their own k-mesh, these sums have 0.48 states per eV and atom at the Fermi level.", "The resistivity times λ is 13.1 × 10⁻¹⁶ Ω m² along a, 22.8 along b and 24.6 along c, with a harmonic mean of 18.7."]}, "run_times": {"this_property": ["r²SCAN single point with band energies, 5 runs (14 atoms, 192 k-points): from 8 s (bands at 90 k-points) to 56 s (bands at 320 k-points) on 16 vCPUs, summing to 2.0 min.", "BoltzTraP2, band interpolation and Boltzmann transport, 3 runs (14 atoms, 7 bands): from 3 s (90 irreducible k-points) to 4 s (486 irreducible k-points) on 4 vCPUs (Intel Xeon), summing to 10 s.", "Together these used 32 vCPU-minutes."]}}